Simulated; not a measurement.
{"formula": "CaSiN2", "space_group": "Pbca", "property": "point defect", "of": {"defect": "Si on N's site", "site": ["N", "8c", 0.1486, 0.7231, 0.0354]}, "method": {"name": "HSE06 supercell at one k-point, with the atoms held where r²SCAN left them after a search in PBEsol, and corrected for its size", "program": "VASP 6.6.1, with our DFT code for the band gap and the permittivities, and pydefect 0.10.1 for the correction", "known_error": "This sort of defect wasn't checked systematically, but donors' levels deeper than 0.1 eV were 0.3 eV from measured ones on average, and anion vacancies' 0.5 eV."}, "notes": ["VASP then ran HSE06 on six of the defect's structures and on the perfect cell, with the atoms held. Those are the states that were stable in r²SCAN or might become so, and the hybrid hasn't tested any other charge. The valence-band top is the perfect cell's highest level, moved by r²SCAN's step from its k-point to the true top, and the gap of 4.7 eV is HSE06's by our DFT code.", "Only the nearest neighbours are listed, so longer bonds may be left out.", "The remaining notes are on the crystal's structure and ground state.", "A real form can lie above another if it is made at high pressure or temperature. DFT can also misrank two forms, as r²SCAN puts rutile above anatase, and hcp Co above bcc.", "The gap in r²SCAN is typically 20 to 30% too narrow, by our tests."], "caution": "Some of these results are doubtful; see the notes after them.", "structure": {"cell": {"a": 5.121, "b": 10.196, "c": 14.788}, "sites": [["Ca", "8c", 0.1521, 0.2257, 0.1875], ["Ca", "8c", 0.241, 0.509, 0.5651], ["Si", "8c", 0.1837, 0.23, 0.4373], ["Si", "8c", 0.2272, 0.5163, 0.812], ["N", "8c", 0.0949, 0.5232, 0.2156], ["N", "8c", 0.1486, 0.7231, 0.0354], ["N", "8c", 0.1953, 0.5732, 0.4091], ["N", "8c", 0.2234, 0.1799, 0.8382]], "relaxed_in": "r²SCAN", "starting_structure": "a measured one from the Crystallography Open Database"}, "values": {"host_band_gap_eV": 4.75, "stable_charges": [3, 1, 0, -1], "further_charges_may_be_stable": true, "transition_levels": [{"charges": "+3/+1", "above_valence_band_eV": 1.48, "below_conduction_band_eV": 3.27}, {"charges": "+1/0", "above_valence_band_eV": 1.66, "below_conduction_band_eV": 3.09}, {"charges": "0/-1", "above_valence_band_eV": 2.31, "below_conduction_band_eV": 2.44}]}, "ground_state": {"method": "r²SCAN", "program": "our DFT code", "energy_above_hull_meV_per_atom": 14, "magnetic_order": "none"}, "notes_on_the_results": {"notes": ["Charges from +3 to −1 were calculated, in a supercell of 128 atoms whose images lie 10.2 Å apart. There, at one mean-value k-point, away from Γ, VASP relaxed 18 defect structures with PBEsol, and then, with r²SCAN, the best at each charge that the defect held. A relaxation stops, often at its first step in the second functional, once it is predicted to gain under 4 meV more in the first or 8 meV in the second, and that gain is counted. One that runs out of steps may have up to 50 meV left. The size correction (after Kumagai and Oba) uses a static permittivity of 10.9 to 17.4 by axis. Of three sites it is on the one that is lowest at a charge of −1, by 0.49 and 0.82 eV in PBEsol. Its other charges were started only there, and on another site its levels may differ. Of the four sites that N has, only three were calculated.", "As the Fermi level rises through the gap, the defect's charge seems to go from +3 to +1, then 0, then −1. (+3/+1) lies 1.48 eV above the valence-band top and 3.27 eV below the conduction-band bottom. It takes more than one electron at once (negative U), and there the charge +2 lies 0.16 eV higher. (+1/0) lies 1.66 eV above the valence-band top and 3.09 eV below the conduction-band bottom. (0/−1) lies 2.31 eV above the valence-band top and 2.44 eV below the conduction-band bottom.", "Counting from the valence-band top, the study from r²SCAN's energies, in the same gap, has (+3/+1) at 1.50 eV; (+1/0) at 1.67 eV; (0/−1) at 2.42 eV.", "At a charge of −1, it has 2 Si at 2.18 Å and 4 Ca at 2.66 to 3.05 Å, where N had 2 Si at 1.75 Å and 3 Ca at 2.47 to 2.81 Å, and lies 0.3 Å off the site. At a charge of 0, with one unpaired electron and 45% of the atoms' spin on one Si, it has 2 Si at 2.20 Å and 4 Ca at 2.73 to 3.09 Å, where N had 2 Si at 1.75 Å and 3 Ca at 2.47 to 2.81 Å, and lies 0.3 Å off the site. At a charge of +1, it has 2 Si at 2.18 to 2.21 Å, 1 N at 2.33 Å and 3 Ca at 2.86 to 2.98 Å, where N had 2 Si at 1.75 Å and 2 Ca at 2.47 Å, and lies 0.5 Å off the site. At a charge of +3, it has 2 N at 1.80 to 1.83 Å and 2 Si at 2.16 to 2.20 Å, where N had 2 Si at 1.75 Å and 2 Ca at 2.47 Å (of which 2 Ca are now 3.48 to 3.79 Å away), and lies 1.2 Å off the site.", "At a charge of +3 at least one starting structure didn't settle, or rearranged the whole cell, and is left out.", "The study in r²SCAN has these doubts, which the hybrid hasn't tested. A separate search, for the crystal's doping limits, found this defect lower, with a formation energy at the valence-band top of −3.71 eV at a charge of +5 and −2.01 eV at +4, though perhaps on another site. So a stable charge or a level may be missing or wrong here.", "HSE06 often makes so wide a gap too narrow, by a few tenths of an eV or, in the widest, by over 2 eV, so levels may lie further from one edge or both than is given, and one just inside the true gap may be missed.", "The remaining notes are on the crystal's structure and ground state.", "The crystal lies 14 meV per atom above another structure of this formula, one from our own calculations in space group P2_12_12_1."]}, "run_times": {"this_property": ["Our DFT code, r²SCAN single point (64 atoms, 16 k-points): 15 s on 16 vCPUs (AMD EPYC).", "Our DFT code, HSE06 single point with band energies (64 atoms, 8 k-points, bands at 1 k-point): 3.4 min on 32 vCPUs (AMD EPYC).", "Our DFT code, r²SCAN single point with band energies (64 atoms, 30 k-points, bands at 4 k-points): 25 s on 16 vCPUs (AMD EPYC).", "Our DFT code, r²SCAN DFPT Γ-point phonons, permittivity and Born charges with their ground state (64 atoms, 16 k-points, further k-points of its own for the field's response): 5.7 min on 16 vCPUs (AMD EPYC).", "pydefect, finite-size charge corrections, 30 runs: 2 to 6 s each on 4 vCPUs (AMD EPYC), summing to 98 s.", "Its runs, timed or not, include those on the perfect crystal, and the semilocal search for the defect's structures."]}}